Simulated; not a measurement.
{"formula": "Cs2Re2S5", "space_group": "R-3c", "property": "relaxed structure and formation energy", "method": {"name": "r²SCAN+rVV10", "program": "our DFT code", "known_error": "On compounds with a large volume per atom in our tests, it missed measured formation enthalpies by 0.06 eV per atom and volumes by 1.7% on average. Its competing phases and elements may have used any of our builds. Put on one zero, their energies agreed within 0.13 meV per atom in nine of ten, but about one magnetic run in fifty ended in another state."}, "notes": ["The values with spin–orbit coupling rest on a further run, with no atom moved. All the others leave it out. In our tests on six compounds, our DFT code and VASP differed by 0.01 eV per atom on average in the coupling's effect on the formation energy.", "The hull is built from a list of measured and predicted phases of these elements, in the same method. Most of those were relaxed by a learned potential and then loosely by DFT, which in a few left the potential's cell as it was.", "In our tests the cohesive energies of 22 transition metals missed by 0.4 eV per atom on average, and a compound carries its elements' errors in proportion.", "A label such as S1 counts that element's sites, in the structure's order.", "The formation energy is relative to bcc Cs, hcp Re and orthorhombic S₈.", "Our list of phases has no other structure of this formula, so none was compared.", "The gap in r²SCAN+rVV10 is typically 20 to 30% too narrow, by our tests."], "caution": "Some of these results are doubtful; see the notes after them.", "values": {"formation_energy_eV_per_atom": -0.95, "energy_above_hull_meV_per_atom": 16, "cohesive_energy_eV_per_atom": 4.61, "band_gap_eV": 1.17, "gap_is_direct": false, "least_direct_gap_eV": 1.18, "density_g_per_cm3": 5.14, "volume_Å3_per_atom": 28.68, "magnetic_order": "none", "formation_energy_with_spin_orbit_eV_per_atom": -0.931, "band_gap_with_spin_orbit_eV": 1.09, "least_direct_gap_with_spin_orbit_eV": 1.09, "dimensions_of_bonding": 3, "is_polar": false, "nearest_neighbours_Å": {"S–S": 2.09, "Re–S": 2.4, "Cs–S": 3.38}, "neighbours": {"Cs": "9 S at 3.38 to 4.24 Å and 1 Cs at 4.09 Å [1 more S at 4.66 Å]", "Re": "5 S at 2.40 to 2.45 Å and 4 Re (2 at 2.60 and 2 at 2.61 Å)", "S1": "6 Cs at 3.38 Å", "S2": "3 Re at 2.40 Å and 3 Cs at 3.42 Å", "S3": "3 Re (1 at 2.41 and 2 at 2.42 Å) and 3 Cs (1 at 3.50, 1 at 3.75 and 1 at 4.09 Å)", "S4": "1 S at 2.09 Å, 1 Re at 2.45 Å (S–S–Re 114°) and 4 Cs (3 at 3.46 to 3.66 and 1 at 4.24 Å)"}, "lowest_mixture_of_other_formulas": [{"formula": "Cs2Re3S6", "space_group": "C2/c", "share_of_atoms": 0.611, "formation_energy_eV_per_atom": -0.947, "structure_is_by_analogy": true}, {"formula": "Cs2ReS4", "space_group": "Pnma", "share_of_atoms": 0.389, "formation_energy_eV_per_atom": -0.995, "structure_is_from": "OQMD"}], "energy_above_that_mixture_meV_per_atom": 16}, "measured": ["Measured at an unlisted temperature: a = 14.012 Å and c = 27.779 Å (Bronger and Schuster, Zeitschrift für anorganische und allgemeine Chemie 587, 74, 1990; COD 1539900). The relaxed volume is 1.6% smaller. In the measured cell, the relaxed fractional coordinates put the farthest atom 0.50 Å from its measured place. One Cs atom's nearest Cs in the measured crystal lies at 4.25 Å, and in the relaxed one those two lie 4.93 Å apart. Either the calculation or the measurement may be at fault, since published coordinates are often much less sure than the cell.", "Measured: volume 29.16 Å³/atom (diffraction)."], "structure": {"cell": {"a": 13.795, "c": 28.191}, "sites": [["Cs", "36f", 0.0274, 0.2085, 0.1784], ["Re", "36f", 0.0115, 0.1145, 0.5377], ["S", "6a", 0, 0, 0.25], ["S", "12c", 0, 0, 0.104], ["S", "36f", 0.0213, 0.212, 0.4651], ["S", "36f", 0.0174, 0.2505, 0.5953]], "relaxed_in": "r²SCAN+rVV10", "before_relaxation": {"source": "a measured one from the Crystallography Open Database", "space_group": "R-3c", "cell": {"a": 14.012, "c": 27.779}, "sites": [["Cs", "36f", 0.004, 0.2179, 0.1681], ["Re", "36f", 0.0188, 0.1157, 0.5382], ["S", "6a", 0, 0, 0.25], ["S", "12c", 0, 0, 0.105], ["S", "36f", 0.0353, 0.2137, 0.4651], ["S", "36f", 0.0347, 0.2533, 0.5969]]}}, "notes_on_the_results": {"notes": ["DFT reaches this structure both by itself and after a learned potential has taken the relaxation's first steps. No distortion of lower symmetry was looked for, except any that an order of spins or orbitals brings, so the crystal may be unstable against one.", "The crystal's relaxation moved far from the starting structure.", "Through its 5 S, Re shares edges with 4 Re. That count leaves out Cs.", "The relaxed crystal is itself among the listed phases, one from the Materials Project, and the Materials Project or the COD lists a sample in its space group.", "No moments survive from a start with parallel spins.", "The band gap is indirect, from the zone-boundary point k = (0, 0.5, 1) to Γ. The least direct gap lies at Γ. Here k is in the reciprocal axes of the conventional cell."]}, "run_times": {"relaxation_and_ground_state": ["The learned potential PET-MAD, first guess at the structure, which DFT may not use (54 atoms): 14 s on 4 vCPUs (AMD EPYC).", "Our DFT code, r²SCAN+rVV10 single point, 4 runs (54 atoms): from 34 s (9 k-points) to 1.8 min (9 k-points, spin-polarised) on 4 vCPUs, summing to 3.7 min.", "Our DFT code, r²SCAN+rVV10 relaxation (54 atoms, 9 k-points, 6 steps): 45 s on 4 vCPUs (Intel Xeon 6975P-C).", "Our DFT code, r²SCAN+rVV10 relaxation (54 atoms, 9 k-points, 6 steps): 5 s on one H100 GPU.", "Our DFT code, r²SCAN+rVV10 single point with band energies, 2 runs (54 atoms, 9 k-points): 24 s (bands at 21 k-points) and 26 s (bands at 25 k-points) on 16 vCPUs (AMD EPYC).", "Our DFT code, r²SCAN+rVV10+SOC single point with band energies (54 atoms, 9 k-points, bands at 9 k-points): 51 s on 16 vCPUs (AMD EPYC).", "Together these used 46 vCPU-minutes and 5 s of an H100."]}}